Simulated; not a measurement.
{"formula": "HfNb3V8", "space_group": "P3m1", "property": "orbital make-up of the electronic states", "method": {"name": "r²SCAN, with Löwdin's projections of the states", "program": "our DFT code", "known_error": "In our tests on 61 crystals, our DFT code and VASP agreed within 0.05 eV on a centre and 1 point on a share nine times in ten, but another choice of orbitals often changes a share by 10 to 60% of itself, and typically moves a centre by 0.1 eV, or by 0.3 for an early metal's d and 0.7 for a metal's p."}, "notes": ["Our DFT code projects the states on free atoms' orbitals, made orthogonal by Löwdin's method, and our own script averages over energy, so counts and shares are approximate.", "A shell's centre is the mean energy of the middle 80% of its filled states, over all its element's atoms, and its marks are the means around their 10% and 90% points. Its count includes its share of the bonds, so a formally empty shell has one too.", "Energies are from the Fermi level, and states are counted down to −17 eV. A shell may have gaps between its marks, so its centre is a mean and needn't be a level. Weight in a distant band can pull a mark far out, and the centre too.", "Densities of states are of both spins, and are converged to about 5%, except beside narrow peaks and in dips. Those at the Fermi level are averaged over about 0.1 eV, so beside a steep edge they take in its tail.", "The rest of the states lies in shells that aren't named, such as most elements' outer s, or in no orbital, as between the atoms. Most metals' empty p shells aren't projected on, so their neighbours' counts and shares take in part of that weight.", "These states are calculated without spin–orbit coupling, which would split Hf 5d."], "structure": {"cell": {"a": 5.11, "c": 8.121}, "sites": [["Hf", "1a", 0, 0, 0], ["Nb", "1a", 0, 0, 0.3776], ["Nb", "1b", "1/3", "2/3", 0.4989], ["Nb", "1b", "1/3", "2/3", 0.8726], ["V", "1c", "2/3", "1/3", 0.4372], ["V", "1c", "2/3", "1/3", 0.9366], ["V", "3d", 0.497, 0.503, 0.1899], ["V", "3d", 0.8359, 0.1641, 0.6833]], "relaxed_in": "r²SCAN", "starting_structure": "a calculated one from the Open Quantum Materials Database"}, "values": {"filled_shells": {"Hf 5d": {"electrons_per_atom": 3.1, "centre_eV": -1.33, "lower_mark_eV": -3.1, "upper_mark_eV": -0.2}, "Nb 4d": {"electrons_per_atom": 4.3, "centre_eV": -1.46, "lower_mark_eV": -3.1, "upper_mark_eV": -0.4}, "V 3d": {"electrons_per_atom": 4.0, "centre_eV": -1.2, "lower_mark_eV": -2.9, "upper_mark_eV": -0.3}}, "states_at_the_fermi_level_per_eV_per_atom": 1.26, "mean_states_per_eV_per_atom_in_ranges_from_the_fermi_level": {"−1.5 to 0 eV": 1.95, "−0.3 to 0 eV": 1.57, "0 to 0.3 eV": 0.78, "0 to 1.5 eV": 0.8}, "shares_at_the_fermi_level_percent": {"V 3d": 60, "Nb 4d": 15, "Hf 5d": 7, "the rest": 18}, "states_at_the_fermi_level_per_eV_per_atom_of_its_element": {"Hf 5d": 1.03, "Nb 4d": 0.75, "V 3d": 1.14}}, "ground_state": {"method": "r²SCAN", "program": "our DFT code", "energy_above_hull_meV_per_atom": 6, "magnetic_order": "none"}, "notes_on_the_results": {"notes": ["Within 1.5 eV of the Fermi level the density of states, per eV and atom and averaged over about 0.1 eV, is highest (2.48) at −0.60 eV. It stays above half of that from −1.53 to +0.03 eV, which reaches beyond those 1.5 eV. Within 1.5 eV of the Fermi level it is lowest (0.48) at +0.50 eV."]}, "run_times": {"this_property": ["Our DFT code, r²SCAN single point with density of states (12 atoms, 320 k-points, 1,800-point k-mesh for the density of states): 51 s on 16 vCPUs (AMD EPYC)."]}}